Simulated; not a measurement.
{"formula": "Sr2CrO4Cl", "space_group": "Pbcm", "property": "Bader charges", "method": {"name": "r²SCAN+U (U = 1 eV on Cr), with Bader's analysis of the density", "program": "our DFT code", "known_error": "In our tests on over 100 crystals, our DFT code's and VASP's mean charges of an element differed by 0.01 e in the median, and by about 0.3 e at most, in perchlorates, where our DFT code's match a calculation with all the electrons."}, "notes": ["A Bader charge is not an oxidation state: in a salt it's usually smaller, and in an alloy it also counts how the atoms share the space.", "Our own script averages the atoms' charges, and gives any maximum of the density on a bond between two like atoms of a non-metal or metalloid to those atoms.", "The remaining notes are on the crystal's structure and ground state.", "r²SCAN+U can choose the wrong magnetic order, or give one to a crystal that really has none."], "caution": "The crystal's structure or ground state is in some doubt; see the notes after the results.", "values": {"mean_charges_e": {"Sr": 1.66, "Cr": 2.07, "Cl": -0.82, "O": -1.14}, "mean_basin_volumes_Å3": {"Sr": 17.2, "Cr": 7.7, "Cl": 32.8, "O": 16.0}}, "structure": {"cell": {"a": 6.515, "b": 7.472, "c": 11.429}, "sites": [["Sr", "4c", 0.1216, 0.25, 0], ["Sr", "4d", 0.3651, 0.534, 0.25], ["Cr", "4c", 0.6238, 0.25, 0], ["Cl", "4d", 0.023, 0.8283, 0.25], ["O", "8e", 0.2175, 0.5773, 0.0327], ["O", "8e", 0.4648, 0.2317, 0.6178]], "relaxed_in": "r²SCAN+U (U = 1 eV on Cr)", "starting_structure": "a calculated one from the Materials Project"}, "ground_state": {"method": "r²SCAN+U", "program": "our DFT code", "energy_above_hull_meV_per_atom": 0, "magnetic_order": "ferromagnetic", "kind_of_order_is_decided_in_this_method": false}, "notes_on_the_results": {"notes": ["The remaining notes are on the crystal's structure and ground state.", "The magnetic order is undecided, since the lowest states are too close to rank with confidence.", "The gap depends on the order: in r²SCAN+U and on the same k-points, another state, with opposed spins and no net moment, has a gap that is 0.07 eV wider.", "In our tests on oxides of tetravalent or pentavalent Cr, so narrow a gap in r²SCAN with a U was typically a quarter of HSE06's. So it may be several times too narrow, though the only one that we could set against measurement was too wide."]}, "run_times": {"this_property": ["Our DFT code, r²SCAN+U single point with Bader charges (32 atoms, 72 k-points, spin-polarised): 52 s on 16 vCPUs (AMD EPYC)."]}}